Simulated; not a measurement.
{"series": "Reductive elimination of H–SiMe3 from MH3(SiMe3), in the gas", "what_changes": "the central atom, M", "about": "These values are gathered from the members' own records, and the series may have further members that aren't given here. A pair of members is compared in the methods that have both. The methods disagree on it if two put it in opposite orders, each by more than any stated margin, and it's otherwise too close to tell if one is within that margin. Signs are counted likewise. A percentage is null where the mean size is within the margin. Agreement between methods doesn't show that they're right.", "quantities": [{"quantity": "the reaction's enthalpy at 298 K, in kJ/mol", "methods_and_checks": ["Single points, in Gaussian bases, on PBE0-D3(BJ) structures, with shared vibrational and spin–orbit terms. CCSD(T) is in a triple-zeta basis, with MP2's correction to quadruple zeta. A member may never have been made. The check that follows covers only the members that are marked as within it. On 16 measured enthalpies of reductive elimination (of H2, CH4, SiH4 or a halogen, mostly from groups 13 and 14), ωB97M-V is off by a mean of 11 kJ/mol (3.7%), and passes the marks that were set beforehand."], "members": [{"member": "SiH3(SiMe3)", "note": "It's within the check.", "ωB97M-V": 214.1, "PBE0-D3(BJ)": 243.8, "r²SCAN-D4": 244.8, "ωB97M(2)": 218.6, "CCSD(T)": 219.1}, {"member": "GeH3(SiMe3)", "ωB97M-V": 154.8, "PBE0-D3(BJ)": 178.1, "r²SCAN-D4": 181.1, "ωB97M(2)": 165.4, "CCSD(T)": 162.9}, {"member": "SnH3(SiMe3)", "ωB97M-V": 95.0, "PBE0-D3(BJ)": 109.4, "r²SCAN-D4": 106.4, "ωB97M(2)": 98.5, "CCSD(T)": 92.6}], "agreement": {"margin": 4.0, "all methods": {"on_each_member's_sign": {"agree": 3, "disagree": 0}, "on_each_pair's_order": {"agree": 3, "disagree": 0}}, "PBE0-D3(BJ) against ωB97M-V": {"on_each_member's_sign": {"agree": 3, "disagree": 0}, "on_each_pair's_order": {"agree": 3, "disagree": 0}, "mean_difference": 22.5, "mean_absolute_difference_as_percent_of_the_mean_size": 14.5, "mean_absolute_difference_in_changes_between_members_as_percent_of_their_mean_size": 12.8}, "r²SCAN-D4 against ωB97M-V": {"on_each_member's_sign": {"agree": 3, "disagree": 0}, "on_each_pair's_order": {"agree": 3, "disagree": 0}, "mean_difference": 22.8, "mean_absolute_difference_as_percent_of_the_mean_size": 14.7, "mean_absolute_difference_in_changes_between_members_as_percent_of_their_mean_size": 16.2}, "ωB97M(2) against ωB97M-V": {"on_each_member's_sign": {"agree": 3, "disagree": 0}, "on_each_pair's_order": {"agree": 3, "disagree": 0}, "mean_difference": 6.2, "mean_absolute_difference_as_percent_of_the_mean_size": 4.0, "mean_absolute_difference_in_changes_between_members_as_percent_of_their_mean_size": 6.0}, "CCSD(T) against ωB97M-V": {"on_each_member's_sign": {"agree": 3, "disagree": 0}, "on_each_pair's_order": {"agree": 3, "disagree": 0}, "mean_difference": 3.57, "mean_absolute_difference_as_percent_of_the_mean_size": 3.3, "mean_absolute_difference_in_changes_between_members_as_percent_of_their_mean_size": 8.8}}}, {"quantity": "the saddle point's enthalpy over the separate reactants at 298 K, in kJ/mol", "methods_and_checks": ["Single points, in Gaussian bases, on PBE0-D3(BJ) structures, with shared vibrational and spin–orbit terms. CCSD(T) is in a triple-zeta basis, with MP2's correction to quadruple zeta. A member may never have been made. The check that follows covers only the members that are marked as within it. A check on 9 measured activation energies (of β-hydride elimination from alkyls of B, Al and Ga, and of the decay of SiH4, Si2H6 and GeH4) missed its marks, as only 5 gave a saddle in PBE0. With ωB97M-V added for such saddles, 9 of the same cases give one, and ωB97M-V is off by a mean of 10 kJ/mol (6.3%), and most on Si2H6, whose saddle lies under its products. Its changes between like molecules are 83% off, and too few are clear for a verdict."], "members": [{"member": "SiH3(SiMe3)", "note": "It's within the check. PBE0-D3(BJ) gave no saddle here that could be followed down to both sides, so for this barrier the structures and vibrations of the saddle and the reactants are ωB97M-V's. In enthalpy the saddle lies below the separate products, so parting those takes more than this barrier.", "ωB97M-V": 155.2, "PBE0-D3(BJ)": 154.5, "r²SCAN-D4": 151.7, "ωB97M(2)": 161.2, "CCSD(T)": 162.4}, {"member": "SnH3(SiMe3)", "ωB97M-V": 124.2, "PBE0-D3(BJ)": 119.5, "r²SCAN-D4": 112.6, "ωB97M(2)": 126.6, "CCSD(T)": 121.1}], "agreement": {"margin": 4.0, "all methods": {"on_each_member's_sign": {"agree": 2, "disagree": 0}, "on_each_pair's_order": {"agree": 1, "disagree": 0}}, "PBE0-D3(BJ) against ωB97M-V": {"on_each_member's_sign": {"agree": 2, "disagree": 0}, "on_each_pair's_order": {"agree": 1, "disagree": 0}, "mean_difference": -2.7, "mean_absolute_difference_as_percent_of_the_mean_size": 1.9, "mean_absolute_difference_in_changes_between_members_as_percent_of_their_mean_size": 12.9}, "r²SCAN-D4 against ωB97M-V": {"on_each_member's_sign": {"agree": 2, "disagree": 0}, "on_each_pair's_order": {"agree": 1, "disagree": 0}, "mean_difference": -7.55, "mean_absolute_difference_as_percent_of_the_mean_size": 5.4, "mean_absolute_difference_in_changes_between_members_as_percent_of_their_mean_size": 26.1}, "ωB97M(2) against ωB97M-V": {"on_each_member's_sign": {"agree": 2, "disagree": 0}, "on_each_pair's_order": {"agree": 1, "disagree": 0}, "mean_difference": 4.2, "mean_absolute_difference_as_percent_of_the_mean_size": 3.0, "mean_absolute_difference_in_changes_between_members_as_percent_of_their_mean_size": 11.6}, "CCSD(T) against ωB97M-V": {"on_each_member's_sign": {"agree": 2, "disagree": 0}, "on_each_pair's_order": {"agree": 1, "disagree": 0}, "mean_difference": 2.05, "mean_absolute_difference_as_percent_of_the_mean_size": 3.7, "mean_absolute_difference_in_changes_between_members_as_percent_of_their_mean_size": 33.2}}}]}